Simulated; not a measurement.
{"formula": "Hf4CuGaC2", "space_group": "P-6m2", "property": "electric field gradients and quadrupole couplings", "method": {"name": "r²SCAN", "program": "dft", "known_error": "In our tests on 74 crystals, 83 quadrupole couplings of various elements lay typically 10% from the measured ones, and within 25% four times in five, though small ones can be far off."}, "notes": ["The gradients are for atoms at rest. Vzz is the tensor's principal value of largest size. A coupling is the size of eQVzz/h, for the isotope's tabulated quadrupole moment Q (Stone, IAEA, INDC(NDS)-0833, 2021). A site's number counts its element's sites in the structure's order.", "Spin–orbit coupling is left out, which can move the gradients at and beside Hf. In our tests it moved some heavy elements' by next to nothing, and Bi's in Bi₂Se₃ by over half."], "caution": "Some of these results are doubtful; see the notes after them.", "values": {"sites": {"Hf1": {"Vzz_1e21_V_per_m2": 7.88, "asymmetry": 0.0, "isotope": "177Hf", "quadrupole_coupling_size_MHz": 642, "highest_NQR_line_MHz": 138}, "Hf2": {"Vzz_1e21_V_per_m2": 2.6, "asymmetry": 0.0, "isotope": "177Hf", "quadrupole_coupling_size_MHz": 211, "highest_NQR_line_MHz": 45.3}, "Cu": {"Vzz_1e21_V_per_m2": -5.19, "asymmetry": 0.0, "Vzz_axis": "along c", "isotope": "63Cu", "quadrupole_coupling_size_MHz": 27.6, "highest_NQR_line_MHz": 13.8}, "Ga": {"Vzz_1e21_V_per_m2": -16.5, "asymmetry": 0.0, "isotope": "69Ga", "quadrupole_coupling_size_MHz": 68.1, "highest_NQR_line_MHz": 34.0}, "C": {"Vzz_1e21_V_per_m2": 0.21, "asymmetry": 0.0}}}, "structure": {"cell": {"a": 3.267, "c": 13.639}, "sites": [["Hf", "2g", 0, 0, 0.3362], ["Hf", "2h", "1/3", "2/3", 0.1491], ["Cu", "1a", 0, 0, 0], ["Ga", "1d", "1/3", "2/3", 0.5], ["C", "2i", "2/3", "1/3", 0.2458]], "relaxed_in": "r²SCAN", "starting_structure": "a calculated one from the Open Quantum Materials Database"}, "ground_state": {"method": "r²SCAN", "program": "dft", "energy_above_hull_meV_per_atom": 114, "magnetic_order": "none"}, "notes_on_the_results": {"notes": ["By Löwdin's projections, Cu's d orbitals hold 9.66 electrons, and dxy + dx²−y² − (dxz + dyz)/2 − dz² is +0.04, with z along the axis of Vzz. These counts move charge from anions to cations, so they compare only between sites with like neighbours, and to about 0.03 electron. A positive imbalance makes Vzz more positive, but uneven p orbitals, which aren't counted, often outweigh it.", "At Hf1, Hf2, Ga and C, a coarser mesh of k-points may change the gradient by up to a quarter, or by 0.04 × 10²¹ V/m² where it is small."]}, "run_times": {"this_property": ["r²SCAN single point with electric field gradients (8 atoms, 3,750 k-points): 47 s on 16 vCPUs (Intel Xeon).", "r²SCAN single point with electric field gradients (8 atoms, 1,805 k-points): 77 s on 4 vCPUs (Intel Xeon).", "r²SCAN single point (8 atoms, 900 k-points): 51 s on 4 vCPUs (Intel Xeon).", "Together these used 21 vCPU-minutes."]}}